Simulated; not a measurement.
{"formula": "Cu2InCrO4", "space_group": "P-3m1", "property": "lattice thermal conductivity", "of": {"temperature_K": 600}, "method": {"name": "the phonons' Boltzmann equation with three-phonon, four-phonon and isotope scattering but none by spins, and wave-like tunnelling between branches, on forces from r²SCAN+U", "program": "The DFT code, phono3py 4.13 and FourPhonon 1.3, with our own scripts for the force constants", "known_error": "In our test of r²SCAN near 300 K on 44 crystals that are bonded in three dimensions, it lay typically 13% above single crystals' measured values and 50% above polycrystals', and one in ten was off by a factor of 2. None of those was a metal or a magnet, or held hydrogen."}, "notes": ["The conductivity is a mean over directions, for the perfect lattice as it is at 0 K, whether or not that survives to this temperature.", "The force constants were fitted to the forces in 108 randomly displaced supercells, with Born charges found by perturbation theory with PBEsol+U, on the crystal as relaxed in that, with a U of 2.8 eV on Cr.", "The forces are those of the ferromagnetic state that was calculated, at 0 K. Heat that the spins carry is left out, and so is their scattering of phonons. That scattering would lower the lattice's part, above all where the spins are disordered. In our test at 300 K, MnF₂, MnO and MnTe, and NiO and Fe₂O₃ with a U, came out at 0.7 to 1.4 times their measured conductivities, but Cr₂O₃ at 3.4 times.", "The strongest bonds set the cubic forces' share, which says little of a loosely held atom.", "The carriers' medians are weighted by the heat that each mode carries, and that of the free path needn't be the product of the other two. These medians follow whichever modes still carry the heat, so more scattering can raise them.", "Branches are counted from the lowest at each wavevector.", "The phonons' mesh has 1,445 wavevectors, and a listed mode's share of the heat is that of all its equivalent wavevectors together. The modes nearest Γ also stand for the longer waves that the mesh misses, so their shares, and those of the lowest frequencies, depend on the mesh. The four-phonon rates are sampled at random, so the lifetime and share of a mode that is scattered mostly that way can be far off.", "Tunnelling between branches is in the conductivity, and is left out of the shares of the heat and of the medians.", "The crystal is taken as perfectly ordered, and any mixing of its elements on one kind of site, as in a solid solution, would usually lower the conductivity, and greatly if their masses differ widely.", "An element's sites are numbered in the order in which the structure lists them.", "The heat capacity and the diffusivity too are the vibrations' alone.", "Wavevectors q are in the reciprocal axes of the conventional cell.", "The remaining notes are on the crystal's structure and ground state.", "r²SCAN binds monovalent Cu in oxides too weakly against divalent Cu and the metal, by about 0.1 eV for each Cu atom in our test against measurement. So it makes Cu₂O unstable against CuO and Cu, though the real one is stable.", "In our tests on oxides, the gap in r²SCAN with a U missed measured ones by 0.5 eV on average, and was about as often too wide as too narrow.", "r²SCAN+U can choose the wrong magnetic order, or give one to a crystal that really has none."], "caution": "The crystal's structure or ground state is in some doubt; see the notes after the results.", "structure": {"cell": {"a": 3.148, "c": 11.464}, "sites": [["Cu", "2d", "1/3", "2/3", 0.2597], ["In", "1a", 0, 0, 0], ["Cr", "1b", 0, 0, 0.5], ["O", "2d", "1/3", "2/3", 0.0993], ["O", "2d", "1/3", "2/3", 0.4186]], "relaxed_in": "r²SCAN+U (U = 1 eV on Cr)", "starting_structure": "a calculated one from the Open Quantum Materials Database"}, "values": {"conductivity_W_per_m_K": 14, "conductivity_by_axis_W_per_m_K": {"a": 12, "b": 12, "c": 16}, "isotopically_pure_conductivity_W_per_m_K": 14, "conductivity_in_100_nm_grains_W_per_m_K": 8.0, "conductivity_by_axis_within_one_100_nm_grain_W_per_m_K": {"a": 7.5, "b": 7.5, "c": 9.0}, "frequency_below_which_heat_is_carried_in_100_nm_grains_cm-1": {"50%": 106, "90%": 248}, "percent_of_heat_by_the_lowest_three_branches_in_100_nm_grains": 33, "lattice_thermal_diffusivity_mm2_per_s": 4.3, "isochoric_heat_capacity_MJ_per_m3_K": 3.14, "heat_carriers": {"median_free_path_nm": 79, "median_speed_km_per_s": 3.3, "median_lifetime_ps": 20, "percent_of_heat_capacity_that_carries_half_the_heat": 0.87}, "frequency_below_which_heat_is_carried_cm-1": {"50%": 62, "90%": 209}, "percent_of_heat_by_frequency_cm-1": {"0 to 50": 36, "50 to 100": 31, "100 to 150": 10, "150 to 200": 11, "200 to 250": 6, "250 to 300": 2, "over 300": 4}, "percent_of_heat_by_branch": {"1": 17, "2": 21, "3": 9, "4": 12, "5": 12, "6": 4, "7 to 24": 25}, "modes_that_carry_the_most_heat": [{"branch": 3, "at": "q = (1/17, 0, 0)", "equivalent_wavevectors": 6, "frequency_cm-1": 42, "speed_km_per_s": 5.4, "lifetime_ps": 52, "percent_of_heat": 3.9}, {"branch": 4, "at": "q = (0, 1/17, 1/5)", "equivalent_wavevectors": 6, "frequency_cm-1": 56, "speed_km_per_s": 6.1, "lifetime_ps": 47, "percent_of_heat": 3.6}, {"branch": 2, "at": "q = (1/17, 1/17, 1/5)", "equivalent_wavevectors": 12, "frequency_cm-1": 44, "speed_km_per_s": 4.4, "lifetime_ps": 54, "percent_of_heat": 3.5}, {"branch": 4, "at": "q = (1/17, 0, 1/5)", "equivalent_wavevectors": 6, "frequency_cm-1": 56, "speed_km_per_s": 6.3, "lifetime_ps": 38, "percent_of_heat": 3.0}, {"branch": 5, "at": "q = (0, 0, 1/5)", "equivalent_wavevectors": 2, "frequency_cm-1": 48, "speed_km_per_s": 8.2, "lifetime_ps": 49, "percent_of_heat": 2.3}, {"branch": 2, "at": "q = (1/17, 0, 0)", "equivalent_wavevectors": 6, "frequency_cm-1": 24, "speed_km_per_s": 3.1, "lifetime_ps": 92, "percent_of_heat": 2.2}, {"branch": 2, "at": "q = (0, 1/17, 1/5)", "equivalent_wavevectors": 6, "frequency_cm-1": 35, "speed_km_per_s": 3.7, "lifetime_ps": 77, "percent_of_heat": 2.1}, {"branch": 1, "at": "q = (1/17, 0, 0)", "equivalent_wavevectors": 6, "frequency_cm-1": 14, "speed_km_per_s": 2.0, "lifetime_ps": 200, "percent_of_heat": 2.0}], "heat_capacity_weighted_anharmonic_linewidth_percent_of_frequency": 2.8, "that_linewidth_without_four_phonon_scattering_percent": 1.6, "cubic_forces_at_classical_thermal_displacements_percent_of_harmonic": 25, "four_phonon_percent_of_heat_carrying_phonons_scattering": 19, "tunnelling_percent_of_conductivity": 2}, "ground_state": {"method": "r²SCAN+U", "program": "dft", "energy_above_hull_meV_per_atom": 56, "magnetic_order": "ferromagnetic", "kind_of_order_is_decided_in_this_method": false}, "notes_on_the_results": {"notes": ["The conductivity would be 29% higher without four-phonon scattering, and unchanged in the relaxation-time approximation.", "Our own correction for the longest sound waves, which phono3py's mesh samples poorly, gives 11% of the conductivity.", "The grains' walls are taken to scatter every phonon. The conductivity in grains includes 0.30 W/(m K) of tunnelling, which was calculated again with the walls' scattering added to the modes' widths. The values by axis within one grain include tunnelling.", "By the fitted force constants, the lowest optical mode at Γ is 48 cm⁻¹, moving the atoms mostly perpendicular to c, with 38% of its kinetic energy on In, 32% on Cr and 27% on O (18% on O2); and the lowest mode of the waves that double the cell, at A, is 27 cm⁻¹, moving the atoms mostly perpendicular to c, with 64% of its kinetic energy on In, 18% on Cu and 17% on O (17% on O1). Under 40 cm⁻¹ the fit can be off by tens of cm⁻¹, and can hide a weak instability. A mode can be low because its atoms are heavy, so these shares needn't show which atom is held most loosely.", "A separate calculation of its harmonic spectrum, by frozen waves, found no imaginary mode at its own wavevectors.", "The remaining notes are on the crystal's structure and ground state.", "The magnetic order is undecided, since the lowest states are too close to rank with confidence.", "The gap depends on the order: in r²SCAN+U and on the same k-points, another state, with opposed spins and no net moment, has a gap that is 0.09 eV wider."]}, "run_times": {"this_property": ["Drawing of randomly displaced supercells: 1 s on 4 vCPUs (Intel Xeon).", "r²SCAN+U single point, 104 runs (spin-polarised): from 9 s (24 atoms, 24 k-points) to 45 s (40 atoms, 24 k-points) on 16 vCPUs, summing to 32 min.", "r²SCAN+U single point, 8 runs (24 atoms, 18 k-points, spin-polarised): 27 to 35 s each on 4 vCPUs (AMD EPYC), summing to 4.0 min.", "PBEsol+U single point, 2 runs (8 atoms, spin-polarised): 7 s (98 k-points) and 13 s (576 k-points) on 4 vCPUs (AMD EPYC).", "PBEsol+U relaxation (8 atoms, 225 k-points, spin-polarised, 5 steps): 15 s on 4 vCPUs (AMD EPYC).", "PBEsol+U single point with band energies (8 atoms, 576 k-points, bands at 179 k-points, spin-polarised): 13 s on 16 vCPUs (AMD EPYC).", "PBEsol+U single point with band energies, 2 runs (8 atoms, 576 k-points, spin-polarised): 14 s (bands at 34 k-points) and 15 s (bands at 9 k-points) on 4 vCPUs (AMD EPYC).", "PBEsol+U DFPT permittivity and Born charges with their ground state (8 atoms, 300 k-points, further k-points of its own for the field's response, spin-polarised): 23 s on 16 vCPUs (AMD EPYC).", "phono3py and FourPhonon, phonon Boltzmann transport with three-phonon scattering and randomly sampled four-phonon processes, after a fit of force constants to given forces (8 atoms, 1,445 three-phonon q-points): 8.5 min on 16 vCPUs (AMD EPYC).", "Together these used 11 vCPU-hours."]}}